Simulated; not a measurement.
{"material": "amorphous SiO₂/largely crystalline HfO₂ with an oxide layer of 75% Zr and 25% Sc", "family": "dipole layers between amorphous silica and largely crystalline hafnia", "design": {"dopant": "Zr", "codopant": "Sc", "share": 25}, "added_cations_1e14_per_cm2": {"Sc": 1.81, "Zr": 5.44}, "method": "Learned potentials made this structure. NEP89 quenched the two films, and PET-MAD relaxed them, and then, with every mass set to 25 u, melted the middle of the stack at 5000 K, held it at 3200 K for 4.5 ps, cooled it to 1400 K in 9 ps and then to 100 K, and relaxed it. r²SCAN at 500 eV (PAW, Γ point, dipole correction) then relaxed it for up to 12 steps, towards 0.12 eV/Å. Atoms tagged 0 stayed where the potentials put them, and those tagged 2 moved as one body. The undoped stacks' and crystalline oxides' values were calculated beforehand in the DFT code, with the same PAW files. A threshold shift is the vacuum step of a blank, which is the same stack with a layer of HfO₂, less this stack's.", "check_against_measurements": "This method missed its check: for six elements, differences between mean shifts were 0.32 V off, where 0.25 was allowed and predicting no change gives 0.44. That supports a large change's direction, and not its size. The other quantities are unchecked. Measured with Sc alone, in other stacks: −0.05 V for a whole film of its oxide, with fixed charge taken out (Adachi et al., ECS Transactions 11(4), 157, 2007). No measured shift was compared for Zr.", "limits": "There is no silicon channel, gate metal or fixed charge, and the layer was put at the interface by hand. The potentials have no explicit long-range electrostatics. PET-MAD's energies favour large dipoles more than r²SCAN's do, so it probably exaggerates differences between layers. The slab's free faces can set its gap. The melt's height is fixed by an assumed volume for each oxide, which the added thickness mostly repeats.", "note": "This is one small glass. Its step scatters from glass to glass by 0.6 to 1.2 V, depending on the layer, so only the mean of many is a prediction. A state's shares are as the DFT code divides it among the atoms, and another division would give other shares.", "zero_of_the_shifts": "The blank only adds HfO₂ to HfO₂, which should shift nothing, yet its vacuum step lies 0.26 ± 0.05 V from that of the stack with no layer, for an unknown cause. So the zero of these shifts is unsure by about that much, and those from the blank were mostly more negative than the measured ones. This layer's mean shift is negative from the blank and positive from the stack with no layer, so the calculation doesn't show which way it moves a threshold.", "threshold_shift_of_all_cells_V": {"mean": -0.095, "standard_error": 0.066, "cells": 127, "mean_from_the_stack_with_no_layer": 0.167}, "r2SCAN": {"vacuum_step_hafnia_less_silica_eV": -1.62, "slab_gap_eV": 4.298, "highest_filled_state_shares": {"O": 0.95, "Si": 0.01, "Hf": 0.03, "Zr": 0.01, "Sc": 0.0}, "lowest_empty_state_shares": {"O": 0.45, "Si": 0.0, "Hf": 0.47, "Zr": 0.07, "Sc": 0.01}, "threshold_shift_V": 0.095, "largest_force_left_eV_per_angstrom": 0.076, "dopants": {"Sc": {"effective_coordination_number": 5.84, "oxygen_bond_angstrom": 2.156, "share_of_its_oxygens_on_Si": 0.43, "share_of_its_oxygens_on_Hf": 0.5}, "Zr": {"effective_coordination_number": 4.38, "oxygen_bond_angstrom": 2.048, "share_of_its_oxygens_on_Si": 0.35, "share_of_its_oxygens_on_Hf": 0.52}}, "Si_O_Si_bridges": 43, "oxygens_on_one_Si": 10, "O_O_bonds": 0}, "structure_from_the_learned_potentials": {"cell_angstrom": [10.5, 10.5, 29.0], "elements": "O Si Si O O O Si O O O O Si O Si Si O Si Si O O O Si Si O O O O O O O O O Si O O O Si Si O O O Si O O O O Si O Si O Si O O O O Si O O Si Si O O Si Si O O Si O Si O O O Hf O O Hf O O Hf O O O Hf Hf Hf O O Hf O O Hf O O Hf O O O Hf O O O O O O Hf Hf O O O O O O O O O O O Hf Hf O O O O O O Hf Hf O O Hf O O Hf Hf Hf O O O O Hf O Hf Hf Hf Zr Zr O O O O Sc O O O Zr O O Zr O O O Sc Zr O O O Zr", "tags": "11011110011110101111101110110111100101000000001100000110011111001001000012212211222112212211122211111112211121121222122111212212221122222111122111111111111111111111111", "positions_angstrom": [[1.61, 2.477, 9.42], [1.737, 8.056, 9.406], [0.545, 3.571, 8.851], [7.951, 3.025, 12.132], [0.083, 4.635, 9.97], [2.834, 1.057, 11.305], [2.97, 2.403, 10.363], [4.433, 6.752, 5.264], [5.133, 9.379, 5.76], [8.229, 9.378, 10.376], [4.862, 5.536, 9.477], [10.132, 6.121, 10.451], [6.584, 1.68, 15.7], [8.955, 9.348, 6.901], [3.5, 10.076, 11.153], [5.259, 4.156, 5.32], [7.893, 9.328, 11.977], [6.052, 6.83, 12.901], [9.198, 8.856, 12.816], [4.418, 2.096, 9.569], [5.356, 9.962, 15.138], [8.358, 6.497, 8.155], [9.401, 8.566, 14.395], [6.995, 5.587, 12.432], [2.745, 2.864, 13.882], [4.256, 7.725, 7.702], [8.729, 6.431, 9.717], [10.038, 5.988, 12.033], [6.817, 6.023, 8.078], [2.986, 3.772, 11.198], [6.676, 8.269, 12.327], [4.469, 6.568, 12.615], [5.498, 0.858, 9.384], [9.848, 2.943, 7.877], [9.446, 10.3, 8.115], [9.488, 6.907, 14.386], [4.066, 5.213, 5.698], [8.808, 1.647, 12.067], [5.896, 3.523, 7.731], [5.955, 1.586, 5.805], [10.474, 4.151, 5.588], [6.244, 3.152, 6.185], [1.408, 8.662, 7.938], [2.59, 8.597, 5.697], [10.284, 9.016, 5.976], [8.441, 7.936, 7.475], [6.729, 4.051, 11.833], [9.397, 1.24, 10.56], [6.064, 0.06, 6.419], [7.864, 3.404, 5.998], [1.165, 8.214, 6.405], [2.559, 4.74, 5.251], [1.379, 4.453, 7.754], [7.131, 1.068, 9.46], [7.737, 0.412, 12.437], [1.242, 4.994, 6.202], [0.971, 6.608, 6.234], [2.562, 6.666, 9.323], [10.391, 5.782, 13.567], [8.58, 0.255, 9.531], [4.974, 10.247, 10.459], [6.765, 4.128, 10.179], [9.262, 3.897, 6.663], [3.867, 6.323, 8.491], [2.515, 9.169, 10.251], [5.434, 0.229, 7.919], [4.122, 8.143, 6.104], [0.436, 7.498, 10.167], [6.134, 4.733, 8.792], [9.126, 5.378, 7.304], [7.634, 10.082, 6.262], [3.843, 5.244, 7.297], [0.764, 2.816, 17.612], [5.604, 7.573, 21.933], [5.603, 10.296, 21.739], [7.262, 2.774, 17.419], [9.104, 7.572, 21.931], [7.356, 5.087, 23.694], [7.499, 7.363, 18.364], [0.485, 6.265, 20.095], [9.106, 10.296, 21.74], [0.353, 2.646, 23.744], [9.104, 3.794, 23.321], [9.176, 4.578, 19.649], [3.98, 2.446, 18.308], [3.853, 5.087, 23.694], [9.102, 2.322, 21.931], [0.376, 7.359, 18.347], [3.853, 7.895, 23.746], [7.353, 2.645, 23.749], [9.007, 0.012, 19.436], [5.658, 1.208, 18.126], [5.455, 3.895, 17.729], [9.105, 9.043, 23.323], [0.354, 7.895, 23.745], [0.355, 10.338, 23.696], [7.639, 6.772, 16.487], [2.308, 5.031, 19.628], [5.662, 6.415, 18.044], [2.764, 7.949, 15.578], [7.293, 6.276, 20.095], [3.844, 1.115, 20.053], [9.17, 8.584, 18.936], [0.353, 5.088, 23.694], [2.104, 3.793, 23.32], [5.87, 5.631, 16.186], [3.912, 6.198, 20.158], [7.337, 4.282, 16.006], [7.354, 10.336, 23.696], [3.822, 9.194, 19.331], [8.398, 0.877, 17.676], [9.106, 5.047, 21.736], [3.987, 3.724, 19.888], [2.105, 10.296, 21.739], [5.604, 5.047, 21.738], [5.604, 2.322, 21.933], [7.378, 3.694, 19.406], [5.604, 3.794, 23.321], [7.353, 6.458, 22.22], [0.483, 3.678, 19.522], [2.196, 1.199, 18.017], [0.284, 0.748, 19.985], [2.104, 2.321, 21.931], [6.612, 9.207, 18.182], [3.854, 2.646, 23.747], [3.854, 1.207, 22.222], [5.562, 5.015, 19.598], [7.354, 7.895, 23.748], [2.103, 5.047, 21.738], [2.104, 9.043, 23.322], [7.317, 0.696, 20.179], [1.216, 9.237, 18.046], [0.353, 6.457, 22.22], [5.605, 9.043, 23.323], [0.352, 1.207, 22.221], [2.104, 7.573, 21.929], [3.854, 10.337, 23.697], [0.632, 1.499, 15.897], [9.775, 4.413, 14.189], [2.223, 10.334, 19.549], [9.176, 6.018, 18.287], [7.353, 1.207, 22.222], [3.853, 6.458, 22.22], [5.467, 10.296, 19.574], [0.765, 2.852, 14.335], [2.184, 5.914, 16.029], [0.257, 6.74, 16.489], [2.478, 3.843, 17.917], [0.274, 9.223, 14.935], [10.085, 1.828, 13.059], [9.167, 5.353, 16.183], [9.259, 3.49, 17.596], [3.716, 9.406, 12.594], [2.982, 0.072, 14.877], [4.146, 8.554, 14.307], [5.877, 7.112, 14.549], [5.385, 3.574, 12.65], [6.972, 10.328, 16.355], [1.501, 5.696, 13.897], [3.928, 2.247, 16.259], [2.177, 6.393, 18.084], [3.611, 4.573, 12.836], [4.428, 1.532, 14.69], [8.239, 9.238, 15.304], [0.874, 4.125, 16.073], [4.001, 5.287, 15.45], [1.531, 10.103, 16.098]]}, "structure_after_r2SCAN": {"cell_angstrom": [10.5, 10.5, 29.0], "elements": "O Si Si O O O Si O O O O Si O Si Si O Si Si O O O Si Si O O O O O O O O O Si O O O Si Si O O O Si O O O O Si O Si O Si O O O O Si O O Si Si O O Si Si O O Si O Si O O O Hf O O Hf O O Hf O O O Hf Hf Hf O O Hf O O Hf O O Hf O O O Hf O O O O O O Hf Hf O O O O O O O O O O O Hf Hf O O O O O O Hf Hf O O Hf O O Hf Hf Hf O O O O Hf O Hf Hf Hf Zr Zr O O O O Sc O O O Zr O O Zr O O O Sc Zr O O O Zr", "tags": "11011110011110101111101110110111100101000000001100000110011111001001000012212211222112212211122211111112211121121222122111212212221122222111122111111111111111111111111", "positions_angstrom": [[1.636, 2.509, 9.441], [1.756, 8.071, 9.389], [0.545, 3.571, 8.851], [8.129, 2.954, 12.063], [0.064, 4.638, 9.934], [2.881, 1.06, 11.277], [3.016, 2.416, 10.348], [4.433, 6.752, 5.264], [5.133, 9.379, 5.76], [8.278, 9.373, 10.309], [4.87, 5.536, 9.478], [10.166, 6.141, 10.386], [7.1, 1.596, 15.446], [8.955, 9.348, 6.901], [3.542, 10.08, 11.099], [5.259, 4.156, 5.32], [8.089, 9.276, 11.918], [6.323, 6.757, 12.833], [9.444, 8.771, 12.644], [4.451, 2.113, 9.541], [5.818, 9.938, 14.788], [8.358, 6.497, 8.155], [9.815, 8.506, 14.2], [7.186, 5.463, 12.387], [3.047, 2.761, 13.74], [4.256, 7.725, 7.702], [8.723, 6.427, 9.724], [10.275, 5.992, 11.954], [6.817, 6.023, 8.078], [3.102, 3.775, 11.193], [6.886, 8.209, 12.265], [4.723, 6.592, 12.598], [5.536, 0.883, 9.367], [9.848, 2.943, 7.877], [9.446, 10.3, 8.115], [9.928, 6.859, 14.256], [4.066, 5.213, 5.698], [8.983, 1.579, 12.021], [5.896, 3.523, 7.731], [5.955, 1.586, 5.805], [10.474, 4.151, 5.588], [6.244, 3.152, 6.185], [1.408, 8.662, 7.938], [2.59, 8.597, 5.697], [10.284, 9.016, 5.976], [8.441, 7.936, 7.475], [6.879, 3.94, 11.791], [9.49, 1.21, 10.49], [6.064, 0.06, 6.419], [7.864, 3.404, 5.998], [1.165, 8.214, 6.405], [2.559, 4.74, 5.251], [1.379, 4.453, 7.754], [7.17, 1.089, 9.441], [7.936, 0.34, 12.437], [1.242, 4.994, 6.202], [0.971, 6.608, 6.234], [2.571, 6.671, 9.334], [10.794, 5.735, 13.416], [8.609, 0.262, 9.495], [5.03, 10.278, 10.448], [6.786, 4.081, 10.154], [9.262, 3.897, 6.663], [3.867, 6.323, 8.491], [2.541, 9.198, 10.198], [5.434, 0.229, 7.919], [4.122, 8.143, 6.104], [0.412, 7.538, 10.074], [6.134, 4.733, 8.792], [9.126, 5.378, 7.304], [7.634, 10.082, 6.262], [3.843, 5.244, 7.297], [1.239, 2.675, 17.379], [6.102, 7.396, 21.666], [6.101, 10.119, 21.472], [7.756, 2.643, 17.152], [9.602, 7.395, 21.664], [7.854, 4.909, 23.427], [7.962, 7.227, 18.101], [0.961, 6.113, 19.848], [9.604, 10.118, 21.473], [0.851, 2.468, 23.477], [9.602, 3.616, 23.054], [9.653, 4.434, 19.386], [4.47, 2.305, 18.027], [4.351, 4.91, 23.427], [9.6, 2.144, 21.664], [0.834, 7.226, 18.121], [4.351, 7.718, 23.479], [7.852, 2.468, 23.482], [9.497, -0.124, 19.158], [6.135, 1.033, 17.823], [5.945, 3.751, 17.485], [9.603, 8.865, 23.056], [0.852, 7.717, 23.478], [0.853, 10.16, 23.429], [8.09, 6.626, 16.245], [2.798, 4.876, 19.373], [6.124, 6.268, 17.802], [3.178, 7.867, 15.426], [7.783, 6.127, 19.834], [4.344, 0.971, 19.781], [9.624, 8.448, 18.675], [0.851, 4.91, 23.427], [2.603, 3.615, 23.054], [6.306, 5.488, 15.958], [4.4, 6.043, 19.896], [7.799, 4.168, 15.762], [7.852, 10.158, 23.429], [4.301, 9.056, 19.065], [8.869, 0.754, 17.435], [9.604, 4.869, 21.47], [4.483, 3.567, 19.628], [2.603, 10.118, 21.472], [6.103, 4.87, 21.471], [6.103, 2.144, 21.666], [7.857, 3.543, 19.162], [6.103, 3.616, 23.054], [7.852, 6.28, 21.953], [0.963, 3.541, 19.274], [2.704, 1.046, 17.726], [0.775, 0.62, 19.719], [2.603, 2.144, 21.664], [7.052, 9.05, 17.919], [4.352, 2.468, 23.48], [4.352, 1.029, 21.955], [6.053, 4.856, 19.34], [7.853, 7.717, 23.481], [2.601, 4.869, 21.471], [2.602, 8.865, 23.055], [7.804, 0.536, 19.911], [1.661, 9.104, 17.835], [0.851, 6.28, 21.953], [6.103, 8.866, 23.056], [0.851, 1.029, 21.954], [2.602, 7.396, 21.662], [4.352, 10.159, 23.43], [1.025, 1.367, 15.71], [10.205, 4.351, 14.025], [2.72, 10.199, 19.281], [9.648, 5.888, 18.041], [7.851, 1.03, 21.955], [4.352, 6.28, 21.953], [5.953, 10.147, 19.305], [1.096, 2.704, 14.154], [2.623, 5.802, 15.838], [0.727, 6.636, 16.271], [2.96, 3.69, 17.677], [0.726, 9.17, 14.61], [10.292, 1.733, 12.954], [9.602, 5.226, 15.971], [9.732, 3.364, 17.353], [3.791, 9.343, 12.492], [3.446, 0.012, 14.779], [4.493, 8.506, 14.112], [6.24, 7.041, 14.47], [5.582, 3.408, 12.663], [7.357, 10.24, 16.111], [1.914, 5.651, 13.681], [4.475, 2.223, 15.978], [2.644, 6.258, 17.854], [3.804, 4.557, 12.824], [4.886, 1.499, 14.389], [8.699, 9.13, 15.184], [1.329, 4.003, 15.861], [4.411, 5.152, 15.192], [1.961, 9.968, 15.883]]}, "run_times": ["melt and quench of 2 cells with the learned potential PET-MAD, 64 runs (167 atoms): 2,352 to 5,204 s each on 4 vCPUs (AMD EPYC, Intel Xeon).", "r²SCAN relaxation, 128 runs (167 atoms): 99 to 1,208 s each on 16 vCPUs (AMD EPYC, Intel Xeon).", "HSE06 single point, 4 runs (167 atoms): 460 to 646 s each on 16 vCPUs (AMD EPYC)."]}